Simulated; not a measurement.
{"formula": "Na3Mn2Se4", "space_group": "C2/c", "property": "effective masses", "method": {"name": "r²SCAN+rVV10 without spin–orbit coupling or phonons, as the bare bands' conductivity masses, averaged over each edge's carriers at 300 K", "program": "The DFT code and BoltzTraP2 26.3.1"}, "notes": ["A carrier's mass is the harmonic mean over directions.", "The distance to the next band is the least at one k-point, among the states within 0.1 eV of the edge.", "The moments are held in their order, which a real crystal may have lost at 300 K. Another order, even of nearly the same energy, can halve or double a heavy mass.", "The remaining notes are on the crystal's structure and ground state.", "Without a U, the gap in r²SCAN+rVV10 of a compound with moments on an open d shell can be several times too narrow.", "r²SCAN+rVV10 can choose the wrong magnetic order, or give one to a crystal that really has none."], "caution": "Some of these results are doubtful; see the notes after them.", "values": {"electron_mass_mₑ": 4.4, "electron_masses_by_direction_mₑ": {"at 14° from the normal to the ab plane": 2.6, "along b": 4.9, "at 14° from a": 11}, "electron_density_of_states_mass_mₑ": 4.7, "effective_density_of_conduction_states_at_300_K_per_cm3": 2.6e+20, "distance_to_the_next_conduction_band_of_its_spin_eV": 0.02, "hole_mass_mₑ": 8.8, "hole_masses_by_direction_mₑ": {"at 15° from a": 7.2, "at 15° from the normal to the ab plane": 9.7, "along b": 9.9}, "hole_density_of_states_mass_mₑ": 9.3, "effective_density_of_valence_states_at_300_K_per_cm3": 7.1e+20, "distance_to_the_next_valence_band_of_its_spin_eV": 0.0}, "structure": {"cell": {"a": 13.105, "b": 10.182, "c": 6.345, "beta": 92.75}, "sites": [["Na", "4e", 0, 0.104, 0.25], ["Na", "8f", 0.1171, 0.3714, 0.975], ["Mn", "8f", 0.206, 0.1284, 0.5815], ["Se", "8f", 0.1121, 0.332, 0.486], ["Se", "8f", 0.155, 0.0874, 0.9405]], "relaxed_in": "r²SCAN+rVV10", "starting_structure": "a calculated one from the Alexandria database"}, "ground_state": {"method": "r²SCAN+rVV10", "program": "dft", "energy_above_hull_meV_per_atom": 20, "magnetic_order": "antiferromagnetic"}, "notes_on_the_results": {"notes": ["The gap of these bands, 0.37 eV, is well under HSE06's, 0.75, but HSE06 can overstate the gaps of such compounds, so either may be the nearer.", "The real crystal may be a metal, without these band edges.", "The magnetic cell is twice as large as the crystal's primitive cell. That folds the bands, so the next band can be the same one, brought from another wavevector.", "The remaining notes are on the crystal's structure and ground state.", "In its magnetic order, a distortion shifts atoms by up to 0.02 Å, which is averaged out in the structure that is given."], "on_the_method": {"known_error": "We have no test on magnets or on bands as narrow as its electrons' and holes', whose masses depend strongly on the functional, and whose real carriers often hop as small polarons."}}, "run_times": {"this_property": ["r²SCAN+rVV10 single point with band energies, 8 runs (36 atoms, 108 k-points, spin-polarised): from 55 s (bands at 1 k-point) to 21 min (bands at 160 k-points) on 16 vCPUs, summing to 70 min.", "BoltzTraP2, band interpolation and Boltzmann transport (36 atoms, 16 bands, 427 irreducible k-points): 6 s on 4 vCPUs (AMD EPYC).", "Together these used 19 vCPU-hours."]}}